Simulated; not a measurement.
{"formula": "C7H15NO5", "space_group": "P2_1", "property": "electric field gradients and quadrupole couplings", "method": {"name": "r²SCAN+rVV10", "program": "dft", "known_error": "In our tests on 74 crystals, 83 quadrupole couplings of various elements lay typically 10% from the measured ones, and within 25% four times in five, though small ones can be far off."}, "notes": ["The gradients are for atoms at rest. Vzz is the tensor's principal value of largest size. A coupling is the size of eQVzz/h, for the isotope's tabulated quadrupole moment Q (Stone, IAEA, INDC(NDS)-0833, 2021). A site's number counts its element's sites in the structure's order.", "Our tests had no ²H, and no ¹⁴N in a molecule. Where water or a CH₃, NH₃ or NH₄ group turns, a measured coupling is an average, and can be far smaller.", "The remaining notes are on the crystal's structure and ground state.", "In a crystal of molecules, the gap in r²SCAN+rVV10 was typically 35 to 45% narrower than by G₀W₀ in our tests."], "caution": "Some of these results are doubtful; see the notes after them.", "structure": {"cell": {"a": 5.089, "b": 7.163, "c": 11.08, "beta": 91.62}, "sites": [["C", "2a", 0.0045, 0, 0.1257], ["C", "2a", 0.0944, 0.7986, 0.143], ["C", "2a", 0.1523, 0.7611, 0.2762], ["C", "2a", 0.2055, 0.1375, 0.1754], ["C", "2a", 0.2452, 0.8756, 0.547], ["C", "2a", 0.3647, 0.8961, 0.3232], ["C", "2a", 0.4549, 0.8608, 0.4528], ["H", "2a", 0.0285, 0.2842, 0.6738], ["H", "2a", 0.034, 0.5282, 0.9699], ["H", "2a", 0.0625, 0.2034, 0.8871], ["H", "2a", 0.1342, 0.524, 0.3586], ["H", "2a", 0.1154, 0.1176, 0.3584], ["H", "2a", 0.1819, 0.5197, 0.8291], ["H", "2a", 0.1359, 0.2814, 0.1727], ["H", "2a", 0.3157, 0.905, 0.7908], ["H", "2a", 0.3261, 0.82, 0.0016], ["H", "2a", 0.3881, 0.1296, 0.1264], ["H", "2a", 0.388, 0.4589, 0.5218], ["H", "2a", 0.4313, 0.1809, 0.3331], ["H", "2a", 0.4746, 0.0417, 0.8752], ["H", "2a", 0.4535, 0.2234, 0.5439], ["H", "2a", 0.4662, 0.3792, 0.7345], ["O", "2a", 0.0562, 0.9847, 0.5255], ["O", "2a", 0.2414, 0.5762, 0.2933], ["O", "2a", 0.2753, 0.7819, 0.6436], ["O", "2a", 0.3309, 0.7592, 0.0816], ["O", "2a", 0.3365, 0.9471, 0.8742], ["N", "2a", 0.2738, 0.0938, 0.3046]], "relaxed_in": "r²SCAN+rVV10", "starting_structure": "a measured one from the Crystallography Open Database"}, "values": {"sites": {"C1": {"Vzz_1e21_V_per_m2": -0.71, "asymmetry": 0.96}, "C2": {"Vzz_1e21_V_per_m2": 3.65, "asymmetry": 0.21}, "C3": {"Vzz_1e21_V_per_m2": 2.95, "asymmetry": 0.35}, "C4": {"Vzz_1e21_V_per_m2": 3.96, "asymmetry": 0.16}, "C5": {"Vzz_1e21_V_per_m2": 4.02, "asymmetry": 0.31}, "C6": {"Vzz_1e21_V_per_m2": 3.61, "asymmetry": 0.21}, "C7": {"Vzz_1e21_V_per_m2": 0.88, "asymmetry": 0.73}, "H1": {"Vzz_1e21_V_per_m2": 2.57, "asymmetry": 0.06, "isotope": "2H", "quadrupole_coupling_size_MHz": 0.178, "highest_NQR_line_MHz": 0.136}, "H2": {"Vzz_1e21_V_per_m2": 2.74, "asymmetry": 0.04, "isotope": "2H", "quadrupole_coupling_size_MHz": 0.189, "highest_NQR_line_MHz": 0.144}, "H3": {"Vzz_1e21_V_per_m2": 2.54, "asymmetry": 0.07, "isotope": "2H", "quadrupole_coupling_size_MHz": 0.175, "highest_NQR_line_MHz": 0.135}, "H4": {"Vzz_1e21_V_per_m2": 2.89, "asymmetry": 0.19, "isotope": "2H", "quadrupole_coupling_size_MHz": 0.199, "highest_NQR_line_MHz": 0.159}, "H5": {"Vzz_1e21_V_per_m2": 2.89, "asymmetry": 0.02, "isotope": "2H", "quadrupole_coupling_size_MHz": 0.2, "highest_NQR_line_MHz": 0.151}, "H6": {"Vzz_1e21_V_per_m2": 2.77, "asymmetry": 0.02, "isotope": "2H", "quadrupole_coupling_size_MHz": 0.191, "highest_NQR_line_MHz": 0.145}, "H7": {"Vzz_1e21_V_per_m2": 2.64, "asymmetry": 0.07, "isotope": "2H", "quadrupole_coupling_size_MHz": 0.183, "highest_NQR_line_MHz": 0.14}, "H8": {"Vzz_1e21_V_per_m2": 3.69, "asymmetry": 0.11, "isotope": "2H", "quadrupole_coupling_size_MHz": 0.255, "highest_NQR_line_MHz": 0.199}, "H9": {"Vzz_1e21_V_per_m2": 3.03, "asymmetry": 0.16, "isotope": "2H", "quadrupole_coupling_size_MHz": 0.209, "highest_NQR_line_MHz": 0.166}, "H10": {"Vzz_1e21_V_per_m2": 2.7, "asymmetry": 0.09, "isotope": "2H", "quadrupole_coupling_size_MHz": 0.187, "highest_NQR_line_MHz": 0.144}, "H11": {"Vzz_1e21_V_per_m2": 2.65, "asymmetry": 0.04, "isotope": "2H", "quadrupole_coupling_size_MHz": 0.183, "highest_NQR_line_MHz": 0.139}, "H12": {"Vzz_1e21_V_per_m2": 1.94, "asymmetry": 0.04, "isotope": "2H", "quadrupole_coupling_size_MHz": 0.134, "highest_NQR_line_MHz": 0.102}, "H13": {"Vzz_1e21_V_per_m2": 3.64, "asymmetry": 0.12, "isotope": "2H", "quadrupole_coupling_size_MHz": 0.252, "highest_NQR_line_MHz": 0.196}, "H14": {"Vzz_1e21_V_per_m2": 2.79, "asymmetry": 0.07, "isotope": "2H", "quadrupole_coupling_size_MHz": 0.192, "highest_NQR_line_MHz": 0.148}, "H15": {"Vzz_1e21_V_per_m2": 2.65, "asymmetry": 0.07, "isotope": "2H", "quadrupole_coupling_size_MHz": 0.183, "highest_NQR_line_MHz": 0.141}, "O1": {"Vzz_1e21_V_per_m2": -12.2, "asymmetry": 0.52, "isotope": "17O", "quadrupole_coupling_size_MHz": 7.55, "highest_NQR_line_MHz": 2.16}, "O2": {"Vzz_1e21_V_per_m2": 16.1, "asymmetry": 0.95, "isotope": "17O", "quadrupole_coupling_size_MHz": 9.95, "highest_NQR_line_MHz": 2.66}, "O3": {"Vzz_1e21_V_per_m2": -11.9, "asymmetry": 0.69, "isotope": "17O", "quadrupole_coupling_size_MHz": 7.36, "highest_NQR_line_MHz": 2.05}, "O4": {"Vzz_1e21_V_per_m2": -15.8, "asymmetry": 0.98, "isotope": "17O", "quadrupole_coupling_size_MHz": 9.79, "highest_NQR_line_MHz": 2.6}, "O5": {"Vzz_1e21_V_per_m2": -14.2, "asymmetry": 0.78, "isotope": "17O", "quadrupole_coupling_size_MHz": 8.77, "highest_NQR_line_MHz": 2.4}, "N": {"Vzz_1e21_V_per_m2": -2.6, "asymmetry": 0.79, "Vzz_axis": "at 56° to the line to its nearest atom, an H", "isotope": "14N", "quadrupole_coupling_size_MHz": 1.29, "highest_NQR_line_MHz": 1.22}}}, "ground_state": {"method": "r²SCAN+rVV10", "program": "dft", "energy_above_hull_meV_per_atom": 114, "magnetic_order": "none"}, "notes_on_the_results": {"notes": ["By Löwdin's projections, N's p orbital along the axis of Vzz holds 1.42 electrons, and the two across it 1.27 each on average. These counts move charge from anions to cations, so they compare only between sites with like neighbours, and to about 0.03 electron. In our tests an imbalance of under 0.2 electron followed the gradient poorly.", "Where the asymmetry is near 1, Vzz's sign and axis say little."]}, "run_times": {"this_property": ["r²SCAN+rVV10 single point with electric field gradients (56 atoms, 96 k-points): 15 s on 16 vCPUs (AMD EPYC).", "r²SCAN+rVV10 single point (56 atoms, 96 k-points): 16 s on 16 vCPUs (AMD EPYC).", "Together these used 8.3 vCPU-minutes."]}}